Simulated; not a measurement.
{"formula": "SnO2", "space_group": "P4_2/mnm", "property": "infrared spectrum", "method": {"name": "r²SCAN, from the harmonic vibrations at Γ and the Born charges", "program": "dft", "known_error": "In our tests of r²SCAN on 200 measured infrared and Raman lines of 41 crystals, half of the frequencies were within 1.6% and nine in ten within 7%, soft ones worst, but no intensity was compared with a measurement."}, "notes": ["By symmetry, the optical modes are A1g + B1g + B2g + Eg, seen in Raman spectra alone; A2u + 3Eu, seen in infrared spectra alone; and A2g + 2B1u, seen in neither.", "The lines are at their harmonic, transverse frequencies. Stability away from Γ wasn't calculated. Intensities are areas, averaged over directions and for a mole of the formula as it's written. A relative one has the largest as 100, and is null where symmetry forbids the line. Brackets give the direction of the field that is absorbed. Only the main shares of the kinetic energy are given. A line with no motion named may still stretch bonds.", "The values leave out spin–orbit coupling.", "The remaining notes are on the crystal's structure and ground state.", "The gap of an oxide of Zn, Cd, In or tetravalent Sn in r²SCAN is often half the real one."], "caution": "Some of these results are doubtful; see the notes after them.", "structure": {"cell": {"a": 4.76, "c": 3.201}, "sites": [["Sn", "2a", 0, 0, 0], ["O", "4f", 0.3059, 0.3059, 0]], "relaxed_in": "r²SCAN", "starting_structure": "a calculated one from the Materials Project"}, "values": {"infrared_active_lines": 4, "strongest_line_cm-1": 598, "its_intensity_km_per_mol": 896, "total_intensity_km_per_mol": 2250, "highest_polar_longitudinal_frequency_cm-1": 743, "lines": [{"frequency_cm-1": 119, "symmetry": "B1g", "relative_intensity": null, "raman_active": true, "kinetic_energy": "O 100%"}, {"frequency_cm-1": 151, "symmetry": "B1u", "relative_intensity": null, "raman_active": false, "kinetic_energy": "Sn 92%"}, {"frequency_cm-1": 241, "symmetry": "Eu (⊥ c)", "relative_intensity": 46, "raman_active": false, "kinetic_energy": "O 74%, Sn 26%"}, {"frequency_cm-1": 284, "symmetry": "Eu (⊥ c)", "relative_intensity": 17, "raman_active": false, "kinetic_energy": "Sn 88%"}, {"frequency_cm-1": 372, "symmetry": "A2g", "relative_intensity": null, "raman_active": false, "kinetic_energy": "O 100%"}, {"frequency_cm-1": 460, "symmetry": "A2u (∥ c)", "relative_intensity": 89, "raman_active": false, "kinetic_energy": "O 79%, Sn 21%", "motion": "stretches Sn–O"}, {"frequency_cm-1": 466, "symmetry": "Eg", "relative_intensity": null, "raman_active": true, "kinetic_energy": "O 100%", "motion": "stretches Sn–O"}, {"frequency_cm-1": 563, "symmetry": "B1u", "relative_intensity": null, "raman_active": false, "kinetic_energy": "O 92%", "motion": "stretches Sn–O"}, {"frequency_cm-1": 598, "symmetry": "Eu (⊥ c)", "relative_intensity": 100, "raman_active": false, "kinetic_energy": "O 93%", "motion": "stretches Sn–O"}, {"frequency_cm-1": 624, "symmetry": "A1g", "relative_intensity": null, "raman_active": true, "kinetic_energy": "O 100%", "motion": "stretches Sn–O"}, {"frequency_cm-1": 764, "symmetry": "B2g", "relative_intensity": null, "raman_active": true, "kinetic_energy": "O 100%", "motion": "stretches Sn–O"}]}, "measured": ["The measured highest zone-centre phonon that isn't an LO mode is 781 cm⁻¹ (quoted by Casali et al., Journal of Physics: Condensed Matter, 2013).", "A measured frequency includes anharmonicity, which a harmonic one leaves out, and a mode that the measurement doesn't see can lie higher."], "ground_state": {"method": "r²SCAN", "program": "dft", "energy_above_hull_meV_per_atom": 0, "magnetic_order": "none"}, "notes_on_the_results": {"notes": ["The second strongest line, at 460 cm⁻¹, is 89% as strong as the strongest, so a small error could make them change places.", "The Born charges, as means over directions and each element's atoms, are 4.27 for Sn and −2.14 for O.", "The remaining notes are on the crystal's structure and ground state.", "The crystal's relaxation began in space group Pnnm with 6 atoms in the primitive cell, and ended within 0.03 Å of the higher symmetry of space group P4_2/mnm."]}, "run_times": {"this_property": ["r²SCAN DFPT Γ-point phonons, permittivity and Born charges with their ground state (6 atoms, 192 k-points, 768-point k-mesh for the field's response in a reduced basis): 1.8 min on 16 vCPUs (AMD EPYC)."]}}